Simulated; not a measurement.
{"formula": "La2Ir4BiSb3", "space_group": "P-4m2", "property": "orbital make-up of the electronic states", "method": {"name": "r²SCAN, with Löwdin's projections of the states", "program": "our DFT code", "known_error": "In our tests on 61 crystals, our DFT code and VASP agreed within 0.05 eV on a centre and 1 point on a share nine times in ten, but another choice of orbitals often changes a share by 10 to 60% of itself, and typically moves a centre by 0.1 eV, or by 0.3 for an early metal's d and 0.7 for a metal's p."}, "notes": ["Our DFT code projects the states on free atoms' orbitals, made orthogonal by Löwdin's method, and our own script averages over energy, so counts and shares are approximate.", "A shell's centre is the mean energy of the middle 80% of its filled states, over all its element's atoms, and its marks are the means around their 10% and 90% points. Its count includes its share of the bonds, so a formally empty shell has one too.", "Energies are from the Fermi level, and states are counted down to −12 eV, or −17 for La 5d, Bi 6s, Bi 6p, Sb 5s and Sb 5p. A shell may have gaps between its marks, so its centre is a mean and needn't be a level. Weight in a distant band can pull a mark far out, and the centre too.", "Densities of states are of both spins, and are converged to about 5%, except beside narrow peaks and in dips. Those at the Fermi level are averaged over about 0.1 eV, so beside a steep edge they take in its tail.", "The rest of the states lies in shells that aren't named, such as most elements' outer s, or in no orbital, as between the atoms. Most metals' empty p shells aren't projected on, so their neighbours' counts and shares take in part of that weight.", "The d shell of La is wide enough to take in part of the neighbours' states, so its weight in the filled states and at the Fermi level can be too high.", "The f shell of La is empty in the free atom, so its count is mixed in from other states, and its weight in the filled states and at the Fermi level depends much on the projection.", "These states are calculated without spin–orbit coupling, which would split Bi 6p, Ir 5d and Sb 5p.", "The remaining notes are on the crystal's structure and ground state.", "The magnetic orders were compared without spin–orbit coupling, which is strong on Ir, and can change which is lowest.", "r²SCAN can give a metal moments that are too large, or that the real one lacks, and can choose the wrong order."], "caution": "The crystal's structure or ground state is in some doubt; see the notes after the results.", "values": {"filled_shells": {"La 5d": {"electrons_per_atom": 2.2, "centre_eV": -2.56, "lower_mark_eV": null, "upper_mark_eV": -0.3}, "La 4f": {"electrons_per_atom": 0.2, "centre_eV": -1.82, "lower_mark_eV": -4.8, "upper_mark_eV": -0.2}, "Ir 5d": {"electrons_per_atom": 8.2, "centre_eV": -2.85, "lower_mark_eV": -5.0, "upper_mark_eV": -1.2}, "Bi 6s": {"electrons_per_atom": 1.7, "centre_eV": -11.79, "lower_mark_eV": -13.2, "upper_mark_eV": -5.1}, "Bi 6p": {"electrons_per_atom": 3.1, "centre_eV": -4.21, "lower_mark_eV": -7.6, "upper_mark_eV": -1.0}, "Sb 5s": {"electrons_per_atom": 1.5, "centre_eV": -10.45, "lower_mark_eV": -11.4, "upper_mark_eV": -5.5}, "Sb 5p": {"electrons_per_atom": 3.3, "centre_eV": -4.32, "lower_mark_eV": -6.3, "upper_mark_eV": -1.1}}, "states_at_the_fermi_level_per_eV_per_atom": 0.55, "mean_states_per_eV_per_atom_in_ranges_from_the_fermi_level": {"−1.5 to 0 eV": 0.59, "−0.3 to 0 eV": 0.6, "0 to 0.3 eV": 0.48, "0 to 1.5 eV": 0.43}, "shares_at_the_fermi_level_percent": {"Ir 5d": 38, "La 5d": 24, "Sb 5p": 18, "La 4f": 4, "Bi 6p": 4, "Sb 5s": 2, "Bi 6s": 1, "the rest": 8}, "states_at_the_fermi_level_per_eV_per_atom_of_its_element": {"La 5d": 0.67, "La 4f": 0.12, "Ir 5d": 0.53, "Bi 6s": 0.064, "Bi 6p": 0.2, "Sb 5s": 0.037, "Sb 5p": 0.33}}, "structure": {"cell": {"a": 4.584, "c": 10.646}, "sites": [["La", "2g", 0, 0.5, 0.2411], ["Ir", "1a", 0, 0, 0], ["Ir", "1b", 0.5, 0.5, 0], ["Ir", "2g", 0, 0.5, 0.6302], ["Bi", "1c", 0.5, 0.5, 0.5], ["Sb", "1d", 0, 0, 0.5], ["Sb", "2g", 0, 0.5, 0.8711]], "relaxed_in": "r²SCAN", "starting_structure": "a calculated one from the Alexandria database"}, "ground_state": {"method": "r²SCAN", "program": "our DFT code", "energy_above_hull_meV_per_atom": 74, "magnetic_order": "ferromagnetic", "kind_of_order_is_decided_in_this_method": false}, "notes_on_the_results": {"notes": ["Part of La 5d lies far down, among the s bands, which pull its lower mark down to −7.8 eV, so that isn't given as a value.", "Within 1.5 eV of the Fermi level the density of states, per eV and atom and averaged over about 0.1 eV, is highest (0.74) at the lower end of that range. Within 1.5 eV of the Fermi level it is lowest (0.31) at +1.35 eV.", "The remaining notes are on the crystal's structure and ground state.", "The magnetic order is undecided, since the lowest states are too close to rank with confidence."]}, "run_times": {"this_property": ["Our DFT code, r²SCAN single point with density of states (10 atoms, 256 k-points, 1,372-point k-mesh for the density of states, spin-polarised): 76 s on 16 vCPUs (AMD EPYC)."]}}